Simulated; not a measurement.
{"formula": "BaAg3Sb2", "space_group": "C2/m", "property": "band gap", "method": {"name": "HSE06, without phonons or spin–orbit coupling, but for the values that name the coupling", "program": "dft", "known_error": "In our tests HSE06 closed several narrow gaps, of up to 0.3 eV, and an optical one of 0.75 eV. A zero can also be false where the real crystal has a lower symmetry."}, "values": {"band_gap_eV": 0.0, "band_gap_with_spin_orbit_eV": 0.0}, "structure": {"cell": {"a": 17.511, "b": 4.648, "c": 8.31, "beta": 114.95}, "sites": [["Ba", "4i", 0.1457, 0, 0.0712], ["Ag", "4i", 0.0411, 0, 0.3873], ["Ag", "4i", 0.3057, 0, 0.538], ["Ag", "4i", 0.4101, 0, 0.3499], ["Sb", "4i", 0.1935, 0, 0.698], ["Sb", "4i", 0.4768, 0, 0.808]], "relaxed_in": "r²SCAN+rVV10", "starting_structure": "a calculated one from the Alexandria database"}, "ground_state": {"method": "r²SCAN+rVV10", "program": "dft", "energy_above_hull_meV_per_atom": 28, "band_gap_eV": 0.0, "band_gap_with_spin_orbit_eV": 0.0, "magnetic_order": "none"}, "notes_on_the_results": {"notes": ["When HSE06 is made self-consistent with spin–orbit coupling, there is still no gap."]}, "run_times": {"this_property": ["HSE06 single point with band energies (12 atoms, 48 k-points, bands at 7 k-points): 36 s on 16 vCPUs (AMD EPYC).", "r²SCAN+SOC single point with band energies (12 atoms, 96 k-points, with a search for the band edges over many further k-points): 47 s on 16 vCPUs (AMD EPYC).", "HSE06+SOC single point with band energies (12 atoms, 48 k-points, bands at 5 k-points): 6.4 min on 16 vCPUs (AMD EPYC).", "r²SCAN single point (12 atoms, 36 k-points): 32 s on 4 vCPUs (AMD EPYC 7R43).", "r²SCAN single point (12 atoms, 288 k-points): 12 s on 16 vCPUs (AMD EPYC).", "r²SCAN single point with band energies (12 atoms, 160 k-points, bands at 214 k-points): 42 s on 16 vCPUs (AMD EPYC).", "Together these used 2.4 vCPU-hours."]}}